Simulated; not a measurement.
{"formula": "Ag8SiS6", "space_group": "Pmn2_1", "property": "refractive index and optical absorption", "method": {"name": "r²SCAN by independent particles, moved to HSE06's gap, without excitons, local fields, phonons or spin–orbit coupling", "program": "dft", "known_error": "In our tests on 54 crystals with direct gaps over 1.2 eV, it missed the refractive index measured below the gap by 3% on average, while Abbe numbers were about a quarter too high, and absorption near the edge was often only half the measured."}, "notes": ["The onsets share the error of HSE06's gap. In our tests on 80 compounds of Cu or Ag, HSE06 missed the measured gap by 0.35 eV on average, and was usually too narrow.", "The remaining notes are on the crystal's structure and ground state.", "r²SCAN puts Cu's and Ag's filled d levels too high, so such a compound's gap is typically 0.6 to 1.1 eV too narrow, and can close."], "caution": "Some of these results are doubtful; see the notes after them.", "values": {"refractive_index_at_long_wavelengths": 2.72, "electronic_permittivity": 7.42, "refractive_index_at_589_nm": 2.89, "refractive_index_at_589_nm_by_polarisation": {"along a": 2.93, "along b": 2.87, "along c": 2.88}, "birefringence_at_long_wavelengths": 0.023, "birefringence_at_589_nm": 0.058, "abbe_number": null, "onset_of_direct_absorption_at_1_per_μm_eV": 1.41, "onset_above_band_gap_eV": 0.07, "onset_of_direct_absorption_at_10_per_μm_eV": 2.88, "direct_absorption_at_589_nm_per_μm": 5.8, "efficiency_of_an_ideal_solar_cell_0.5_μm_thick_by_direct_absorption_percent": 30.7}, "structure": {"cell": {"a": 7.632, "b": 7.439, "c": 10.487}, "sites": [["Ag", "2a", 0, 0.1264, 0], ["Ag", "2a", 0, 0.2131, 0.4437], ["Ag", "4b", 0.2005, 0.6426, 0.1191], ["Ag", "4b", 0.2031, 0.6056, 0.8286], ["Ag", "4b", 0.2042, 0.0297, 0.2314], ["Si", "2a", 0, 0.7466, 0.4835], ["S", "2a", 0, 0.3062, 0.2122], ["S", "2a", 0, 0.5151, 0.6065], ["S", "2a", 0, 0.7883, 0.9662], ["S", "2a", 0, 0.9752, 0.607], ["S", "4b", 0.2321, 0.7456, 0.369]], "relaxed_in": "r²SCAN", "starting_structure": "a calculated one from the Alexandria database"}, "ground_state": {"method": "r²SCAN", "program": "dft", "energy_above_hull_meV_per_atom": 0, "magnetic_order": "none"}, "notes_on_the_results": {"notes": ["Every transition is moved up by 0.58 eV, which makes the least direct gap 1.38 eV, as in HSE06. The band gap in HSE06 is 1.34 eV, and without phonons nothing is absorbed between the two.", "The transition across r²SCAN's least direct gap, at Γ, is allowed: its Kane energy 2|p|²/m is 1.14 eV, as a mean over polarisations (0.00 along a, 3.4 along b and 0.00 along c). Another strong transition lies only 0.09 eV higher, and isn't counted.", "Some polarisation reaches 1 per μm at 1.38 eV, and at 1.53 eV all of them do, a spread of 0.15 eV. By axis, it is first reached at 1.53 eV along a, 1.38 eV along b and 1.42 eV along c.", "Up to 8 eV, the mean ε₂, smoothed by 0.1 eV, has peaks of 7.9 at 4.9 eV and 8.1 at 6.1 eV.", "Light of 589 nm lies above the direct gap, so the index there is the real part of a complex one, which we haven't tested and which can change fast with the wavelength. The mean index rises by 0.0328 from 656 to 486 nm, for an Abbe number of 57.7, which doesn't count, since the crystal absorbs at or near those wavelengths.", "Sunlight (AM1.5G) offers 35.0 mA/cm² above the band gap of 1.34 eV, of which a film 500 nm thick on a mirror, with no reflection at its front, absorbs 32.0. With only the radiative loss of a perfect absorber with that gap, a film's efficiency would be 30.7%."]}, "run_times": {"this_property": ["HSE06 single point with band energies (30 atoms, 36 k-points, bands at 7 k-points): 4.5 min on 32 vCPUs (AMD EPYC).", "r²SCAN single point with independent-particle optics (30 atoms, 72 k-points, 36-point k-mesh for the optics, 307 bands, k·p interpolation between the k-points): 92 s on 16 vCPUs (Intel Xeon).", "r²SCAN single point with independent-particle optics (30 atoms, 72 k-points, 1 k-point for the optics, 42 empty bands): 80 s on 16 vCPUs (Intel Xeon).", "Together these used 3.2 vCPU-hours."]}}